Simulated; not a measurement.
{"formula": "Ni12Pt3Zn", "space_group": "P4/mmm", "property": "plasma frequency and Fermi velocity", "method": {"name": "r²SCAN", "program": "The DFT code and BoltzTraP2 26.3.1", "known_error": "In our tests on 28 metals, its plasma frequencies missed the measured ones by 13% in the median and were mostly too high, most of all in the magnets Fe and FeSn, at 1.7 and 2.6 times the measured."}, "notes": ["BoltzTraP2 interpolated the bands from 1755 irreducible k-points. The sums over the Fermi surface are at 300 K, without spin–orbit coupling. The plasma frequency is Drude's, unscreened. All electrons are taken to have one mean free path λ, which isn't calculated. Correlations that make electrons heavier are left out.", "These are the figures of the magnetic order that is given, and can change much with that order.", "The remaining notes are on the crystal's structure and ground state.", "r²SCAN can give a metal moments that are too large, or that the real one lacks, and can choose the wrong order."], "structure": {"cell": {"a": 3.61, "c": 14.312}, "sites": [["Ni", "1a", 0, 0, 0], ["Ni", "1b", 0, 0, 0.5], ["Ni", "2g", 0, 0, 0.2541], ["Ni", "4i", 0, 0.5, 0.1274], ["Ni", "4i", 0, 0.5, 0.38], ["Pt", "1c", 0.5, 0.5, 0], ["Pt", "2h", 0.5, 0.5, 0.2534], ["Zn", "1d", 0.5, 0.5, 0.5]], "relaxed_in": "r²SCAN", "starting_structure": "a calculated one from the Alexandria database"}, "values": {"plasma_frequency_eV": 4.88, "rms_fermi_velocity_1e5_m_per_s": 3.28, "resistivity_times_mean_free_path_1e-16_ohm_m2": 9.58, "lowest_plasma_frequency_eV": 4.3, "highest_plasma_frequency_eV": 5.14, "resistivity_times_mean_free_path_along_best_axis_1e-16_ohm_m2": 8.17, "resistivity_times_mean_free_path_along_worst_axis_1e-16_ohm_m2": 14.6, "spin_polarisation_of_current_percent": 49}, "ground_state": {"method": "r²SCAN", "program": "dft", "energy_above_hull_meV_per_atom": 30, "magnetic_order": "ferromagnetic"}, "notes_on_the_results": {"notes": ["The plasma frequency is 5.14 eV in the ab plane and 4.30 along c, with a root mean square of 4.88.", "The resistivity times λ is 8.17 × 10⁻¹⁶ Ω m² in the ab plane and 14.6 along c, with a harmonic mean of 9.58.", "The mean plasma frequency is 4.21 eV for the majority spin and 2.46 eV for the minority spin, which add in squares. In these sums the two spins have 0.15 and 0.84 states per eV and atom, with root-mean-square velocities of 7.23 and 1.80 × 10⁵ m/s. With one relaxation time, the current's spin polarisation is 49%, in favour of the majority spin."]}, "run_times": {"this_property": ["r²SCAN single point with band energies, 22 runs (16 atoms, 1,176 k-points, spin-polarised): from 50 s (bands at 56 k-points) to 3.2 min (bands at 251 k-points) on 16 vCPUs, summing to 33 min.", "BoltzTraP2, band interpolation and Boltzmann transport, 5 runs (16 atoms): from 22 s (35 bands, 56 irreducible k-points) to 60 s (36 bands, 1,755 irreducible k-points) on 4 vCPUs (AMD EPYC), summing to 2.8 min.", "Together these used 8.9 vCPU-hours."]}}